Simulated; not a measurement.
{"formula": "Cs2KMoCl6", "space_group": "Fm-3m", "property": "Bader charges", "method": {"name": "r²SCAN+U+rVV10 (U = 2.7 eV on Mo), with Bader's analysis of the density", "program": "our DFT code", "known_error": "In our tests on over 100 crystals, our DFT code's and VASP's mean charges of an element differed by 0.01 e in the median, and by about 0.3 e at most, in perchlorates, where our DFT code's match a calculation with all the electrons."}, "notes": ["A Bader charge is not an oxidation state: in a salt it's usually smaller, and in an alloy it also counts how the atoms share the space.", "Our own script averages the atoms' charges, and gives any maximum of the density on a bond between two like atoms of a non-metal or metalloid to those atoms.", "The remaining notes are on the crystal's structure and ground state.", "r²SCAN+U+rVV10 can choose the wrong magnetic order, or give one to a crystal that really has none."], "caution": "The crystal's structure or ground state is in some doubt; see the notes after the results.", "values": {"mean_charges_e": {"Cs": 0.89, "K": 0.84, "Mo": 1.77, "Cl": -0.73}, "mean_basin_volumes_Å3": {"Cs": 40.1, "K": 18.6, "Mo": 13.8, "Cl": 33.0}}, "structure": {"cell": {"a": 10.754}, "sites": [["Cs", "8c", 0.25, 0.25, 0.25], ["K", "4a", 0, 0, 0], ["Mo", "4b", 0.5, 0.5, 0.5], ["Cl", "24e", 0.2711, 0, 0]], "relaxed_in": "r²SCAN+U+rVV10 (U = 2.7 eV on Mo)", "starting_structure": "a calculated one from the Materials Project"}, "ground_state": {"method": "r²SCAN+U+rVV10", "program": "our DFT code", "energy_above_hull_meV_per_atom": 0, "magnetic_order": "antiferromagnetic"}, "notes_on_the_results": {"notes": ["The remaining notes are on the crystal's structure and ground state.", "The spins lie 7.6 Å or more apart and hardly couple, so they would be paramagnetic at all but the lowest temperatures.", "The gap in r²SCAN+U+rVV10 may be too narrow, but a U on Mo or W can also open a gap in a crystal that is really a metal."]}, "run_times": {"this_property": ["Our DFT code, r²SCAN+U+rVV10 single point with Bader charges (20 atoms, 64 k-points, spin-polarised): 31 s on 16 vCPUs (Intel Xeon)."]}}